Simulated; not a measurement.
{"formula": "CaY2Au3In3", "space_group": "Amm2", "property": "Mössbauer parameters", "of": {"nucleus": "197Au"}, "method": {"name": "r²SCAN", "program": "dft", "known_error": "Those of linear gold(I) were 11 to 38% too small, and those of square-planar gold(III) up to 1.9 mm/s off, most of all where the measured one is near zero."}, "notes": ["Spin–orbit coupling is left out, which can move the gradients at and beside Au and In. In our tests it moved some heavy elements' by next to nothing, and Bi's in Bi₂Se₃ by over half.", "The line was fitted to shifts from −1.47 to +2.45 mm/s, so one outside that range may be further off."], "values": {"sites": {"Au1": {"isomer_shift_mm_per_s": null, "quadrupole_splitting_mm_per_s": 1.42, "Vzz_1e21_V_per_m2": 13.4, "asymmetry": 0.07, "Vzz_axis": "along a"}, "Au2": {"isomer_shift_mm_per_s": null, "quadrupole_splitting_mm_per_s": 2.92, "Vzz_1e21_V_per_m2": 27.4, "asymmetry": 0.16, "Vzz_axis": "along a"}}}, "structure": {"cell": {"a": 3.936, "b": 13.481, "c": 7.801}, "sites": [["Ca", "2a", 0, 0, 0], ["Y", "4d", 0, 0.2025, 0.3951], ["Au", "2a", 0, 0, 0.5913], ["Au", "4e", 0.5, 0.1697, 0.1001], ["In", "2b", 0.5, 0, 0.3321], ["In", "4e", 0.5, 0.129, 0.7297]], "relaxed_in": "r²SCAN", "starting_structure": "a calculated one from the Open Quantum Materials Database"}, "ground_state": {"method": "r²SCAN", "program": "dft", "energy_above_hull_meV_per_atom": 7, "magnetic_order": "none"}, "notes_on_the_results": {"notes": ["The parameters are for atoms at rest. Velocities are for the γ ray of 77.3 keV. The splitting has the sign of eQVzz, for the ground level's tabulated quadrupole moment Q of +547 mb (Stone, IAEA, INDC(NDS)-0833, 2021). A site's number counts its element's sites in the structure's order.", "At Au1 the isomer shift comes out as +4.41 mm/s.", "At Au2 the isomer shift comes out as +5.13 mm/s.", "By Löwdin's projections in the DFT code, Au1's d orbitals hold 9.57 electrons, and dxy + dx²−y² − (dxz + dyz)/2 − dz² is +0.02, with z along the axis of Vzz; Au2's d orbitals hold 9.59 electrons, and dxy + dx²−y² − (dxz + dyz)/2 − dz² is −0.02, with z along the axis of Vzz. These counts move charge from anions to cations, so they compare only between sites with like neighbours, and to about 0.03 electron. A positive imbalance makes Vzz more positive, but uneven p orbitals, which aren't counted, often outweigh it.", "The isomer shift is against a source in Pt, from the density at the nucleus by a straight line that is fitted to the measured shifts of 12 sites. It misses those by nearly a fifth of their range, so the shift isn't given as a value."]}, "run_times": {"this_property": ["r²SCAN single point with electric field gradients (9 atoms, 1,872 k-points): 3.6 min on 4 vCPUs (Intel Xeon).", "r²SCAN single point with electric field gradients on a coarser k-mesh as a check (9 atoms, 896 k-points): 60 s on 4 vCPUs (Intel Xeon).", "r²SCAN single point (9 atoms, 480 k-points): 59 s on 4 vCPUs (AMD EPYC).", "Together these used 23 vCPU-minutes."]}}